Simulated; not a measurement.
{"formula": "Bi2MgO6", "space_group": "P4_2/mnm", "property": "pair of antisites", "of": {"defect": "Bi and Mg on each other's sites", "charge": 0}, "method": {"name": "r²SCAN supercell, relaxed in a fixed cell", "program": "dft", "known_error": "It wasn't checked against measurement; in seven tests a larger cell changed it by up to 0.34 eV, and may change it by more where the two atoms aren't neighbours or leave their sites."}, "notes": ["Only the neutral defect was calculated, though in a crystal with a gap a charged one may cost less.", "The values leave out spin–orbit coupling.", "The remaining notes are on the crystal's structure and ground state.", "The ground state's two gaps alone don't show whether spin–orbit coupling has inverted the bands."], "caution": "The crystal's structure or ground state is in some doubt; see the notes after the results.", "values": {"energy_to_exchange_two_nearby_atoms_eV": null}, "structure": {"cell": {"a": 4.843, "c": 9.762}, "sites": [["Bi", "4e", 0, 0, 0.333], ["Mg", "2a", 0, 0, 0], ["O", "4f", 0.3035, 0.3035, 0], ["O", "8j", 0.3075, 0.3075, 0.3344]], "relaxed_in": "r²SCAN", "starting_structure": "a calculated one from the Materials Project"}, "ground_state": {"method": "r²SCAN", "program": "dft", "energy_above_hull_meV_per_atom": 14, "magnetic_order": "none"}, "notes_on_the_results": {"notes": ["Its energy isn't settled. The electrons or holes that it frees crowd the bands of so small a supercell, which can make its energy far too high. In a supercell of 90 atoms that repeats every 10.8 Å, the calculation gave 1.26 eV for the exchange of Bi–Mg (3.25 Å). That is after 0.55 eV was taken off, by an estimate, for electrons or holes that crowd the bands. The cell's net moment changed by 0.09 μB. A lone swap's energy in this crystal may be very different, so nothing here counts as a value. A learned potential (PET-OMat) gave DFT its first guess.", "The remaining notes are on the crystal's structure and ground state.", "In r²SCAN, a gap as narrow as this crystal's is often half the real one, or less."]}, "run_times": {"this_property": ["The learned potential PET-OMat, relaxations of a supercell with an antisite pair (90 atoms, 1 defect position): 45 s on 16 vCPUs (AMD EPYC).", "r²SCAN relaxation in a fixed cell, 3 runs (90 atoms, 12 k-points): from 52 s (5 steps) to 2.0 min (spin-polarised, 4 steps) on 16 vCPUs, summing to 4.0 min.", "r²SCAN single point, 3 runs (90 atoms, spin-polarised): from 82 s (12 k-points) to 6.7 min (48 k-points) on 16 vCPUs, summing to 9.6 min.", "r²SCAN single point, 2 runs (18 atoms): 15 s (60 k-points) and 49 s (240 k-points) on 4 vCPUs (AMD EPYC).", "Together these used 3.9 vCPU-hours.", "Its runs, timed or not, include those on the perfect crystal."]}}